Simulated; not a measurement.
{"formula": "Tm4O4(BO3)Cl", "space_group": "P2_1/c", "property": "point defect", "of": {"defect": "Cl vacancy"}, "method": {"name": "DD-RSH-CAM supercell at one k-point, with the atoms held where r²SCAN left them after a search in PBEsol, and corrected for its size", "program": "VASP 6.6.1, with our DFT code for the band gap and the permittivities, and pydefect 0.10.1 for the correction", "known_error": "Seven anion vacancies' levels were 0.2 eV from measured ones on average."}, "notes": ["Charges from +1 to −1 were calculated, in a supercell of 104 atoms whose images lie 11.5 Å apart. There, at one mean-value k-point, away from Γ, VASP relaxed six defect structures with PBEsol, and then, with r²SCAN, the best at each charge that the defect held. A relaxation stops, often at its first step in the second functional, once it is predicted to gain under 4 meV more in the first or 8 meV in the second, and that gain is counted. One that runs out of steps may have up to 50 meV left. The size correction (after Kumagai and Oba) uses a static permittivity of 9.2 to 12.7 by axis.", "In our tests on nine oxides of Zn, Cd or main-group metals, DD-RSH-CAM's gap was always wider than the measured one, by 0.7 eV on average. So this gap may be too wide, and levels may lie nearer one edge or both than is given.", "The remaining notes are on the crystal's structure and ground state.", "Tm is calculated as trivalent, with its 4f electrons held in the core, so their moment and levels are left out. Its PAW file is pslibrary's, regenerated with an added f projector that was set by agreement with VASP.", "Tm's empty 4f level may really lie below the conduction band, and narrow the gap.", "The gap in r²SCAN is usually too narrow, unless a real 4f level lies inside it."], "caution": "Some of these results are doubtful; see the notes after them.", "values": {"host_band_gap_eV": 8.08, "stable_charges": [1, 0, -1], "further_charges_may_be_stable": true, "transition_levels": [{"charges": "+1/0", "above_valence_band_eV": 5.87, "below_conduction_band_eV": 2.21}, {"charges": "0/-1", "above_valence_band_eV": 6.65, "below_conduction_band_eV": 1.43}]}, "structure": {"cell": {"a": 8.403, "b": 7.875, "c": 11.953, "beta": 118.92}, "sites": [["Tm", "4e", 0.0677, 0.1403, 0.4184], ["Tm", "4e", 0.0722, 0.6169, 0.4067], ["Tm", "4e", 0.295, 0.1239, 0.7768], ["Tm", "4e", 0.3178, 0.6147, 0.7778], ["B", "4e", 0.3701, 0.1317, 0.0859], ["O", "4e", 0.04, 0.1226, 0.5971], ["O", "4e", 0.0765, 0.6205, 0.5928], ["O", "4e", 0.1809, 0.1176, 0.2825], ["O", "4e", 0.1874, 0.6374, 0.2716], ["O", "4e", 0.2705, 0.1091, 0.9559], ["O", "4e", 0.3869, 0.2072, 0.6334], ["O", "4e", 0.4415, 0.5022, 0.6674], ["Cl", "4e", 0.3802, 0.6552, 0.0293]], "relaxed_in": "r²SCAN", "starting_structure": "a calculated one from the Materials Project"}, "ground_state": {"method": "r²SCAN", "program": "our DFT code", "energy_above_hull_meV_per_atom": 2, "magnetic_order_without_4f_moments": "none"}, "notes_on_the_results": {"notes": ["VASP then ran DD-RSH-CAM on three of the defect's structures and on the perfect cell, with the atoms held. Those are the states that were stable in r²SCAN or might become so, and the hybrid hasn't tested any other charge. The valence-band top is the perfect cell's highest level, moved by r²SCAN's step from its k-point to the true top, and the gap of 8.1 eV is DD-RSH-CAM's by our DFT code. The 4f electrons of Tm are held in the core, so any band edge, level or trapping that they would bring is left out. DD-RSH-CAM's share of exact exchange falls from 100% at short range to 28% at long range, which is the inverse of the crystal's electronic permittivity, and is half way between at 0.3 Å.", "As the Fermi level rises through the gap, the defect's charge goes from +1 to 0, then −1. (+1/0) lies 5.87 eV above the valence-band top and 2.21 eV below the conduction-band bottom. (0/−1) lies 6.65 eV above the valence-band top and 1.43 eV below the conduction-band bottom.", "Counting from the valence-band top, the study from r²SCAN's energies, in HSE06's gap of 6.5 eV, has (+1/0) at 4.78 eV; (0/−1) at 5.51 eV. That puts (+1/0) 1.75 eV and (0/−1) 1.02 eV below HSE06's conduction-band bottom.", "At a charge of +1, its 5 nearest Tm (at first 2.81 to 3.27 Å away) move about 0.1 Å outwards, and its 9 nearest O (at first 3.07 to 3.42 Å away) move by up to 0.5 Å inwards. At a charge of 0, with one unpaired electron and 55% of the atoms' spin on two Tm, its 5 nearest Tm (at first 2.81 to 3.27 Å away) move by under 0.05 Å on average, and its 9 nearest O (at first 3.07 to 3.42 Å away) move by up to 0.2 Å inwards. At a charge of −1, its 5 nearest Tm (at first 2.81 to 3.27 Å away) move about 0.1 Å inwards, and its 9 nearest O (at first 3.07 to 3.42 Å away) move about 0.05 Å outwards.", "The study in r²SCAN has these doubts, which the hybrid hasn't tested. With the Fermi level at the valence-band top, O on Cl's site and a distant vacancy of O together cost 1.6 eV less, so there this vacancy may turn into such a pair."]}, "run_times": {"this_property": ["Our DFT code, r²SCAN DFPT permittivity and Born charges with their ground state (52 atoms, 18 k-points, 32-point k-mesh for the field's response in a reduced basis): 8.1 min on 16 vCPUs (Intel Xeon).", "Our DFT code, RPA@r²SCAN dielectric matrix at one q-point with its ground state (52 atoms, 1 k-point, 2,888 empty bands, 100 eV screening cutoff): 84 s on 16 vCPUs (AMD EPYC).", "Our DFT code, DD-RSH-CAM single point (52 atoms, 12 k-points): 6.3 min on 32 vCPUs (Intel Xeon).", "Our DFT code, DD-RSH-CAM's screened stand-in single point with band energies (52 atoms, 12 k-points, bands at 1 k-point): 5.9 min on 32 vCPUs (Intel Xeon).", "Our DFT code, r²SCAN single point (52 atoms, 18 k-points): 16 s on 16 vCPUs (AMD EPYC).", "Our DFT code, HSE06 single point with band energies (52 atoms, 12 k-points, bands at 1 k-point): 3.5 min on 32 vCPUs (AMD EPYC).", "Our DFT code, r²SCAN single point with band energies (52 atoms, 30 k-points, bands at 4 k-points): 17 s on 16 vCPUs (AMD EPYC).", "Our DFT code, r²SCAN DFPT Γ-point phonons, permittivity and Born charges with their ground state (52 atoms, 18 k-points, 32-point k-mesh for the field's response in a reduced basis): 62 min on 16 vCPUs (AMD EPYC).", "pydefect, finite-size charge corrections, 7 runs: 2 to 3 s each on 4 vCPUs, summing to 15 s.", "Its runs, timed or not, include those on the perfect crystal, and the semilocal search for the defect's structures."]}}